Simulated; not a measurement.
{"formula": "LaNiC2", "space_group": "Amm2", "property": "the elastic constants, and the bulk, shear and Young's moduli, in a hybrid", "method": {"name": "small strains in a hybrid, starting from the crystal as relaxed in r²SCANh", "program": "dft", "run_in": "r²SCANh", "as_run": ["The DFT code strained the relaxed crystal in r²SCANh. Its stresses are corrected for a coarse k-mesh by runs of r²SCAN. r²SCAN has next to no gap there, so a second coarse mesh checks that correction. With unscreened exchange a metal's shear constants may be further off."], "in_general": "The crystal is strained slightly along each independent direction, in the hybrid that relaxed it and its own magnetic order. Each cell's atoms are relaxed on a coarse k-mesh, and r²SCAN's change of stress on a fine one corrects for that, except in a magnetic or correlated insulator, or where a strain nearly closes r²SCAN's gap. The moduli are Hill's means at 0 K. The DFT code relaxes the crystal and each strained cell's atoms, and gives the stresses. Our own scripts combine them and fit the constants.", "caveats": ["Those differ slightly, which adds to the error of any difference between the runs, and can by itself fail a check."]}, "caution": "Some of these results are doubtful; see the notes after them.", "values": {"bulk_modulus_in_GPa": 142, "shear_modulus_in_GPa": 86, "Young's_modulus_in_GPa": 216}, "structure": {"cell": {"a": 3.999, "b": 4.524, "c": 6.126}, "sites": [["La", "2a", 0, 0, 0], ["Ni", "2b", 0.5, 0, 0.3901], ["C", "4e", 0.5, 0.1491, 0.6981]], "relaxed_in": "r²SCANh", "starting_structure": "a calculated one from the Materials Project"}, "notes_on_the_results": {"notes": ["The DFT code strained the relaxed crystal in r²SCANh. Its stresses are corrected for a coarse k-mesh by runs of r²SCAN. r²SCAN has next to no gap there, so a second coarse mesh checks that correction. With unscreened exchange a metal's shear constants may be further off.", "Elastic constants in GPa (atoms relaxed under strains of about 2%, x along a and y in the plane of a and b): C₁₁ = 207, C₁₂ = 79.5, C₁₃ = 74.4, C₂₂ = 305, C₂₃ = 115, C₃₃ = 260, C₄₄ = 120, C₅₅ = 84.3, C₆₆ = 69.3.", "A polycrystal, by Hill's mean: bulk modulus 142 GPa, shear modulus 86.4 GPa, Young's modulus 216 GPa, Poisson's ratio 0.25.", "With 729 k-points on the coarse mesh in place of 384, the bulk and shear moduli are 143 and 86.7 GPa, and single strains' stiffnesses move by up to 2%.", "Held at r²SCANh's lattice and not its own, and with its atoms relaxed, r²SCAN gives a bulk modulus of 143 GPa and a shear modulus of 83.3 GPa."], "on_the_method": {"caveats": ["With 729 k-points on the coarse mesh in place of 384, the bulk and shear moduli are 143 and 86.7 GPa, and single strains' stiffnesses move by up to 2%."]}}, "run_times": {"this_calculation": ["r²SCAN relaxation in a fixed cell for the elastic constants, 7 runs (4 atoms, 19×19×19 k-mesh): from 60 s (5 steps) to 1.9 min (6 steps) on 16 vCPUs (AMD EPYC), summing to 11 min.", "r²SCANh relaxation in a fixed cell for the elastic constants, 6 runs (4 atoms, 384 k-points): from 3.9 min (6 steps) to 5.7 min (7 steps) on 16 vCPUs (AMD EPYC), summing to 28 min.", "r²SCAN single point for the elastic constants, 12 runs (4 atoms): from 7 s (384 k-points) to 11 s (9×9×9 k-mesh) on 4 vCPUs (AMD EPYC), summing to 1.8 min.", "r²SCAN single point for the elastic constants, 6 runs (4 atoms, 19×19×19 k-mesh): 17 to 25 s each on 16 vCPUs (AMD EPYC), summing to 2.1 min.", "r²SCANh single point for the elastic constants, 6 runs (4 atoms, 9×9×9 k-mesh): 72 s to 2.4 min each on 16 vCPUs (AMD EPYC), summing to 11 min.", "Together these used 14 vCPU-hours."]}}